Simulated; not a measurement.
{"fragment": "CO", "formula": "CO", "covered_by": "O*, 8 in the cell, or 7.9 a nm²", "face": "Ru(0001)", "about": "Part of a network of reactions for the thermal atomic layer deposition of Ru on itself. The slab was cut from the crystal at rev-vdW-DF2's lattice (a = 2.711, c = 4.276 Å), and is 6.4 Å thick, with its lowest 50% of atoms held. In rev-vdW-DF2's tests of this slab with Cl, CO and an adatom, a finer k-mesh than the energies' moved an energy of adsorption by up to 0.01 eV (0.5%), a wider cell (where the site was the same) by 0.01 eV (0.6%), and more held layers by 0.07 eV (3.3%), where the percentages are of those energies' mean size.", "method": "Plane-wave PAW DFT in our DFT code. rev-vdW-DF2 made the structures and vibrations, from starts that learned potentials proposed, and r²SCAN+rVV10, optB88-vdW and RPBE are single points on those structures. optB88-vdW is close kin to rev-vdW-DF2, so their agreement shows little. RPBE has no dispersion, so it binds large fragments too weakly, to the slab and to each other. A star marks what is adsorbed. Energies are electronic, with no zero-point energy unless they say so. PET-MAD ran with D3 dispersion. The slab is Ru64, with its lowest 32 atoms held, in a cell of 1.02 nm² by 22.5 Å, with a dipole correction. Its k-mesh is 2×2 shifted for structures and 3×3 shifted for energies, which are extrapolated from a Gaussian smearing of 0.2 eV. Each energy had a search for lower electronic states. rev-vdW-DF2's also tested for a magnet, and the other methods have spin only where it found one. In a bond or a structure the slab's atoms are marked (s) and the layer's (l), and z is from the slab's highest atom under the layer alone. Atoms count as bonded within 1.22 times the sum of their covalent radii plus 0.1 Å, and hollows of different stacking aren't told apart. Wavenumbers are with the slab held still, so by the reduced mass the stretch of a bond to one of its atoms is too low, by up to about half where that atom is much the lighter. The layer is held still too, so the stretch of a heavy atom's bond to one of its light atoms can be several times too low. The layer's copies are spectators, and whatever the equation names is added to them. Every structure has that same count, which stay whole on the slab but are arranged anew, and its energy is taken against the layer alone, as its own search arranged it, which needn't be the lowest way. What is added can squeeze the spectators into the rest of a small cell, which can cost more than on a wide face at this coverage. Only a metal atom that is added, bare or in a complex, may bond to spectators, and not if one of its ligands is their like. Any other bond to one counts as another species, and so as another step. Whether such a layer would form, or last at a process's temperature, isn't tested here.", "the_layer_alone_in_rev-vdW-DF2": {"copies_by_their_bonds": {"O to 3 Ru": 8}}, "known_errors": ["Against 9 binding energies of H, O and small molecules on Ru, Rh and Ir, derived from measurements, the mean absolute error was 0.33 eV (29% of the mean size) in rev-vdW-DF2, 0.49 (43%) in r²SCAN+rVV10, 0.33 (29%) in optB88-vdW and 0.29 (25%) in RPBE. In rev-vdW-DF2, all of them were too strong. RPBE's error is mostly that of NH₃ and two alkanes, which it binds too weakly or not at all. In rev-vdW-DF2, 7 differences between them of over 0.2 eV (0.61 on average) were 25% off, and 100% had the right sign. So rev-vdW-DF2 missed our pass mark (0.2 eV and 25%, with differences under 50% off and 85% right in sign). Trends between faces are barely tested. No measured case had a halogen, a precursor or a large ligand, or was on Mo or a compound.", "That check is of clean faces. Among spectators only two values were checked, water's binding among O on Ru and CO's barrier to burning among O on Rh (with 0.44 of a layer, against the measured 0.5), and the mean absolute error was 0.18 eV (20% of the mean size) in rev-vdW-DF2, 0.33 (37%) in r²SCAN+rVV10, 0.18 (21%) in optB88-vdW and 0.27 (30%) in RPBE. These are too few for a pass.", "A lower arrangement may exist. A fragment that is no step's reactant has seldom had such a start.", "Of 161 random states and tops on covered faces, a search twice as long from another seed found one lower by over 0.1 eV for 29 (18%), by 1.12 eV at most, and only a higher one for 25. It found one for 1 of the 2 that had none.", "In 14 random cases with no spin in the narrower cells, VASP's r²SCAN+rVV10 gave the saddles' heights over their two ends within 0.008 eV of this program's on average (1.0% of their mean size), and 0.04 eV at worst."], "search": "The learned potential PET-MAD relaxed 56 starts, and then 32 changes to the lowest. Another learned potential relaxed the lowest again. DFT relaxed 5 of the proposed structures.", "reaction": "CO(g) → CO*", "its_energy_eV": {"covered": {"rev-vdW-DF2": -1.65, "r²SCAN+rVV10": -1.84, "optB88-vdW": -1.6, "RPBE": -1.17, "range": "0.67 eV, 43% of their mean size (0.24 eV without RPBE)", "signs": "agree"}, "clean": {"rev-vdW-DF2": -2.03, "r²SCAN+rVV10": -2.22, "optB88-vdW": -1.99, "RPBE": -1.65}}, "rise_from_the_clean_face_eV": {"rev-vdW-DF2": 0.38, "r²SCAN+rVV10": 0.38, "optB88-vdW": 0.39, "RPBE": 0.48, "range": "0.10 eV, 25% of their mean size (0.01 eV without RPBE)", "signs": "agree"}, "in_rev-vdW-DF2": {"bonded": "C to 1 Ru", "bonded_on_the_clean_face": "C to 1 Ru", "bonds_to_the_slab_Å": {"C1–Ru(s)": [1.91]}, "own_bonds_Å": {"C1–O2": 1.15}, "bader_charge_e": -0.13, "bader_charges_e": {"C1": 0.94, "O2": -1.07}, "work_function_eV": {"the_layer_alone": 6.06, "with_it": 6.16}, "wavenumbers_cm-1": "63 63 401 410 411 2000", "to_the_nearest_spectators_Å": ["C1–O(l) 3.10", "C1–O(l) 3.12", "C1–O(l) 3.15"], "structure_Å": "C1 0.00 0.00 1.85; O2 0.03 0.01 3.00; Ru(s) -0.05 -0.01 -0.06; O(l) 2.57 -1.57 1.14; O(l) -2.63 -1.52 1.14; O(l) -0.06 3.07 1.17"}, "run_times": ["a search for a fragment's layers with the learned potential PET-MAD (82 atoms): 707 s on 16 vCPUs (AMD EPYC).", "anneals by molecular dynamics, and relaxations with a learned potential, and not DFT (72 atoms): 100 s on one shared H100.", "relaxations with a learned potential, and not DFT, 2 runs (72 to 74 atoms): 1 s each on one shared H100.", "rev-vdW-DF2 relaxation of a slab in our DFT code, 9 runs (72 to 74 atoms): 32 to 380 s each on 16 vCPUs (AMD EPYC, Intel Xeon).", "rev-vdW-DF2 single point on a slab in our DFT code, with a search for lower electronic states, 3 runs (72 to 74 atoms): 19 to 338 s each on 16 vCPUs (AMD EPYC).", "a search for a fragment's poses with the learned potential PET-MAD (66 atoms): 100 s on 16 vCPUs (AMD EPYC).", "a search for a fragment's poses among spectators with the learned potential PET-MAD (74 atoms): 93 s on 16 vCPUs (AMD EPYC).", "r²SCAN+rVV10 single point on a slab in our DFT code, with a search for lower electronic states, 2 runs (72 to 74 atoms): 120 to 129 s each on 16 vCPUs (AMD EPYC).", "optB88-vdW single point on a slab in our DFT code, with a search for lower electronic states, 2 runs (72 to 74 atoms): 36 to 42 s each on 16 vCPUs (AMD EPYC).", "RPBE single point on a slab in our DFT code, with a search for lower electronic states, 2 runs (72 to 74 atoms): 29 to 33 s each on 16 vCPUs (AMD EPYC).", "rev-vdW-DF2 force constants of an adsorbate by finite differences in our DFT code (74 atoms): 462 s on 16 vCPUs (Intel Xeon)."]}